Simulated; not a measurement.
{"formula": "Ti3MnRu4", "space_group": "P4/mmm", "property": "electric field gradients and quadrupole couplings", "method": {"name": "r²SCAN", "program": "dft", "known_error": "In our tests on 74 crystals, none a known magnet or with a U, 83 quadrupole couplings lay typically 10% from the measured ones, but small ones can be far off, and in four salts with nearly degenerate d orbitals Fe's Mössbauer splittings were mostly 1.6 to 3 times too large."}, "notes": ["The gradients are for atoms at rest. Vzz is the tensor's principal value of largest size. A coupling is the size of eQVzz/h, for the isotope's tabulated quadrupole moment Q (Stone, IAEA, INDC(NDS)-0833, 2021). A site's number counts its element's sites in the structure's order.", "The gradients are those of the magnetic state, whose order, uneven filling of the orbitals or slight distortion can give a site a gradient or an asymmetry that the structure's symmetry forbids. Where it makes a site's atoms differ, the largest is given. An NQR line leaves out the hyperfine field of that order, which would split it.", "The remaining notes are on the crystal's structure and ground state.", "A non-collinear magnetic order, of which none was calculated, may be lower.", "r²SCAN can give a metal moments that are too large, or that the real one lacks, and can choose the wrong order."], "caution": "Some of these results are doubtful; see the notes after them.", "values": {"sites": {"Ti1": {"Vzz_1e21_V_per_m2": null}, "Ti2": {"Vzz_1e21_V_per_m2": 0.08, "asymmetry": 0.72, "isotope": "49Ti", "quadrupole_coupling_size_MHz": 0.468, "highest_NQR_line_MHz": 0.095}, "Mn": {"Vzz_1e21_V_per_m2": 0.28, "asymmetry": 0.88, "Vzz_axis": "at right angles to c", "isotope": "55Mn", "quadrupole_coupling_size_MHz": 2.23, "highest_NQR_line_MHz": 0.602}, "Ru1": {"Vzz_1e21_V_per_m2": 0.69, "asymmetry": 0.3, "isotope": "101Ru", "quadrupole_coupling_size_MHz": 7.66, "highest_NQR_line_MHz": 2.26}, "Ru2": {"Vzz_1e21_V_per_m2": 0.68, "asymmetry": 0.15, "isotope": "101Ru", "quadrupole_coupling_size_MHz": 7.54, "highest_NQR_line_MHz": 2.25}}}, "structure": {"cell": {"a": 3.063, "c": 12.171}, "sites": [["Ti", "1a", 0, 0, 0], ["Ti", "2g", 0, 0, 0.2544], ["Mn", "1b", 0, 0, 0.5], ["Ru", "2h", 0.5, 0.5, 0.1248], ["Ru", "2h", 0.5, 0.5, 0.3722]], "relaxed_in": "r²SCAN", "starting_structure": "a calculated one from the Alexandria database"}, "ground_state": {"method": "r²SCAN", "program": "dft", "energy_above_hull_meV_per_atom": 10, "magnetic_order": "antiferromagnetic"}, "notes_on_the_results": {"notes": ["In 10²¹ V/m², Vzz comes out as −0.15 (asymmetry 0.12) at Ti1. That isn't given as a value, since it changes much with the k-points.", "At Mn, a coarser mesh of k-points changes the gradient by 13%.", "By Löwdin's projections, Mn's d orbitals hold 5.50 electrons, and dxy + dx²−y² − (dxz + dyz)/2 − dz² is +0.01, with z along the axis of Vzz. These counts move charge from anions to cations, so they compare only between sites with like neighbours, and to about 0.03 electron. A positive imbalance makes Vzz more positive, but uneven p orbitals, which aren't counted, often outweigh it.", "At Ti2, Ru1 and Ru2, a coarser mesh of k-points may change the gradient by up to a quarter, or by 0.04 × 10²¹ V/m² where it is small.", "Where the asymmetry is near 1, Vzz's sign and axis say little.", "The remaining notes are on the crystal's structure and ground state.", "In its magnetic order, a distortion shifts atoms by up to 0.02 Å, which is averaged out in the structure that is given."]}, "run_times": {"this_property": ["r²SCAN single point with electric field gradients, 2 runs (32 atoms, spin-polarised): 96 s (120 k-points) and 2.4 min (216 k-points) on 16 vCPUs (AMD EPYC).", "r²SCAN single point (32 atoms, 192 k-points, spin-polarised): 3.4 min on 16 vCPUs (AMD EPYC).", "Together these used 2.0 vCPU-hours."]}}